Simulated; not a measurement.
{"formula": "LaCuF6", "space_group": "R-3m", "property": "band gap", "method": {"name": "HSE06, without phonons or spin–orbit coupling", "program": "dft", "known_error": "In our tests on 44 magnetic insulators of 3d metals, HSE06 missed the measured gap, mostly an edge of absorption, by 0.7 eV on average, and was usually too wide."}, "notes": ["Whether the gap is direct is judged in the zone of the magnetic cell, which is 4 times as large as the crystal's primitive cell and folds its bands.", "Excitations within a partly filled d shell can absorb light far below this gap.", "The remaining notes are on the crystal's structure and ground state.", "r²SCAN can choose the wrong magnetic order, or give one to a crystal that really has none."], "structure": {"cell": {"a": 7.012, "c": 6.741}, "sites": [["La", "3a", 0, 0, 0], ["Cu", "3b", 0, 0, 0.5], ["F", "18h", 0.1198, 0.8802, 0.6751]], "relaxed_in": "r²SCAN", "starting_structure": "a calculated one from the Alexandria database"}, "values": {"band_gap_eV": 3.95, "gap_type": "indirect", "least_direct_gap_eV": 4.01}, "ground_state": {"method": "r²SCAN", "program": "dft", "energy_above_hull_meV_per_atom": 33, "band_gap_eV": 2.17, "magnetic_order": "antiferromagnetic"}, "notes_on_the_results": {"notes": ["The remaining notes are on the crystal's structure and ground state.", "The crystal's relaxation began in space group C2/m with 8 atoms in the primitive cell, and ended within 0.03 Å of the higher symmetry of space group R-3m."]}, "run_times": {"this_property": ["HSE06 single point with band energies (32 atoms, 18 k-points, bands at 7 k-points, spin-polarised): 94 s on 16 vCPUs (AMD EPYC)."]}}